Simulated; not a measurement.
{"property": "energy of a planar fault", "host": "RuTi", "host_structure": "B2", "fault": "antiphase boundary on (1 1 2), with a shift of 1/2[1 1 -1]", "series": ["The antiphase boundary on (1 1 2), with a shift of 1/2[1 1 -1] in B2 crystals", "Planar faults in B2 RuTi"], "definition": "The energy is the excess over the perfect crystal, for each unit of the fault's area.", "method": "r²SCAN, with plane waves and PAW, in a periodic cell of 38 atoms with no vacuum, and one fault in its 24 Å. The learned potential PET-MAD relaxed 4 shaken starts, and 4 in cells doubled in the plane. r²SCAN relaxed the ideal structure, the potential's lowest and a shake of the best, with the atoms and the cell's third vector free. No atom was added or removed. The plane waves faded out smoothly about a cutoff of 450 eV, with Gaussian smearing of 0.2 eV, and energies are taken to zero width. It was relaxed on 10×8×2 (generalised) k-points, and its energy is on 19×15×4 (generalised). The DFT code's search for lower electronic states ran on each final structure, on the coarser mesh, and included magnetic ones. PBEsol, RPBE and LDA repeated it as single points on r²SCAN's structures, at 360, 360 and 360 eV. The structures were scaled by 0.993 for PBEsol, 1.011 for RPBE and 0.985 for LDA, which brings the pure host to that functional's own volume. There is no spin–orbit coupling, and no vibration or temperature. Neighbours are listed out to 3.24 Å, or to 1.22 times the nearest one's distance if that is more.", "known_errors": "This method missed its check against measurements. On 15 faults in eight ordered metals the median error was 41% (57 mJ/m²), 13 were too high, seven of them twofold or more, and only 52 of 75 pairs were in the right order. Cells half as long again moved 14 faults' energies by 1.2 mJ/m² (0.5%) on average, and at most by 9 (2.5%). A search with about three times the starts changed none of 19 boundaries drawn at random. A metal's expansion is an estimate, corrected by the finer mesh's stress and a guessed stiffness, and can differ by 0.05 Å from its relaxed structure's.", "fault_energy_mJ_per_m2": {"r2SCAN": 1468, "PBEsol": 1366, "RPBE": 1265, "LDA": 1393}, "agreement": "The methods agree on the sign. They span 203, or 15% of their mean size.", "at_the_fault_r2SCAN": {"energy_for_each_cell_of_the_plane_meV": 2109.5, "area_of_that_cell_ang2": 23.03, "on_the_coarser_mesh_mJ_per_m2": 1460, "expansion_along_the_normal_ang": 0.13, "nearest_inequivalent_atoms": [{"element": "Ru", "height_ang": -4.42, "neighbours_ang": "2 Ti at 2.642, 2 Ti at 2.655, 1 Ti at 2.659, 3 Ti at 2.666, 2 Ru at 3.062, 2 Ru at 3.067, 1 Ru at 3.074, 1 Ru at 3.081", "bader_charge_e": -1.45}, {"element": "Ti", "height_ang": -4.41, "neighbours_ang": "3 Ru at 2.639, 2 Ru at 2.655, 3 Ru at 2.666, 4 Ti at 3.069, 1 Ti at 3.079, 1 Ti at 3.096", "bader_charge_e": 1.44}, {"element": "Ru", "height_ang": -3.19, "neighbours_ang": "1 Ti at 2.614, 2 Ti at 2.638, 2 Ti at 2.649, 1 Ti at 2.662, 2 Ti at 2.690, 1 Ru at 3.014, 3 Ru at 3.054, 2 Ru at 3.062", "bader_charge_e": -1.35}, {"element": "Ti", "height_ang": -3.18, "neighbours_ang": "2 Ru at 2.642, 2 Ru at 2.649, 1 Ru at 2.654, 1 Ru at 2.662, 2 Ru at 2.677, 1 Ti at 3.002, 2 Ti at 3.050, 1 Ti at 3.061, 2 Ti at 3.068", "bader_charge_e": 1.44}, {"element": "Ru", "height_ang": -1.92, "neighbours_ang": "2 Ti at 2.598, 1 Ti at 2.642, 1 Ti at 2.647, 1 Ti at 2.663, 2 Ti at 2.677, 1 Ru at 2.796, 2 Ru at 3.054, 1 Ru at 3.081, 2 Ru at 3.108, 1 Ti at 3.217", "bader_charge_e": -1.42}, {"element": "Ti", "height_ang": -1.9, "neighbours_ang": "2 Ru at 2.593, 1 Ru at 2.647, 2 Ru at 2.661, 2 Ru at 2.690, 1 Ti at 2.825, 2 Ti at 3.050, 2 Ti at 3.073, 1 Ti at 3.096, 1 Ru at 3.188", "bader_charge_e": 1.38}, {"element": "Ti", "height_ang": -0.74, "neighbours_ang": "2 Ru at 2.598, 1 Ru at 2.614, 1 Ru at 2.622, 1 Ru at 2.689, 2 Ti at 2.810, 1 Ti at 2.825, 1 Ti at 3.002, 2 Ti at 3.073, 2 Ru at 3.120, 1 Ru at 3.217", "bader_charge_e": 1.27}, {"element": "Ru", "height_ang": -0.71, "neighbours_ang": "2 Ti at 2.593, 1 Ti at 2.622, 1 Ti at 2.648, 1 Ti at 2.689, 3 Ru at 2.797, 1 Ru at 3.014, 2 Ru at 3.108, 2 Ti at 3.120, 1 Ti at 3.188", "bader_charge_e": -1.31}, {"element": "Ti", "height_ang": 0.78, "neighbours_ang": "2 Ru at 2.598, 1 Ru at 2.614, 1 Ru at 2.622, 1 Ru at 2.689, 2 Ti at 2.810, 1 Ti at 2.825, 1 Ti at 3.002, 2 Ti at 3.073, 2 Ru at 3.120, 1 Ru at 3.217", "bader_charge_e": 1.27}, {"element": "Ru", "height_ang": 1.95, "neighbours_ang": "2 Ti at 2.598, 1 Ti at 2.642, 1 Ti at 2.647, 1 Ti at 2.663, 2 Ti at 2.677, 1 Ru at 2.796, 2 Ru at 3.054, 1 Ru at 3.081, 2 Ru at 3.108, 1 Ti at 3.217", "bader_charge_e": -1.42}]}, "starts_on_the_coarser_mesh_r2SCAN": [{"start": "the ideal structure", "atoms": 38, "energy_mJ_per_m2": 1460, "sideways_move_from_the_ideal_ang": 0.02, "ended": "as the one given"}, {"start": "the potential's lowest", "atoms": 38, "energy_mJ_per_m2": 1460, "sideways_move_from_the_ideal_ang": 0.02}, {"start": "a shake of the best", "atoms": 38, "energy_mJ_per_m2": 1460, "sideways_move_from_the_ideal_ang": 0.02}], "perfect_crystal_r2SCAN": {"space_group": "Pm-3m (221)", "unstrained_cell_to_which_the_indices_refer": {"a_ang": 3.066, "b_ang": 3.066, "c_ang": 3.066, "alpha": 90.0, "beta": 90.0, "gamma": 90.0}, "bulk_modulus_at_fixed_shape_and_sites_GPa": 229, "atoms": [{"element": "Ru", "neighbours_ang": "8 Ti at 2.655, 6 Ru at 3.066", "bader_charge_e": -1.44}, {"element": "Ti", "neighbours_ang": "8 Ru at 2.655, 6 Ti at 3.066", "bader_charge_e": 1.44}]}, "structure_r2SCAN": {"space_group": "C2/m (12)", "cell_ang": [[4.336, 0.0, 0.0], [0.0, 5.311, 0.0], [-2.168, 0.863, 23.914]], "atoms_ang": ["Ru 2.168 3.551 0.557", "Ti 2.168 0.895 0.557", "Ru 0.000 1.780 1.809", "Ti 0.000 4.435 1.809", "Ru 2.168 5.321 3.061", "Ti 2.168 2.665 3.059", "Ru 0.000 3.551 4.313", "Ti 0.000 0.899 4.311", "Ru 2.168 1.777 5.563", "Ti 2.168 4.431 5.557", "Ru 0.000 5.323 6.826", "Ti 0.000 2.669 6.830", "Ru 2.168 3.543 8.053", "Ti 2.168 0.881 8.062", "Ru 0.000 1.810 9.328", "Ti 0.000 4.473 9.346", "Ru 2.168 5.250 10.537", "Ti 2.168 2.629 10.502", "Ru 0.000 0.947 11.988", "Ti 0.000 3.568 12.022", "Ru 2.168 4.387 13.196", "Ti 2.168 1.724 13.179", "Ru 0.000 2.654 14.471", "Ti 0.000 5.316 14.463", "Ru 2.168 0.874 15.698", "Ti 2.168 3.528 15.694", "Ru 0.000 4.420 16.961", "Ti 0.000 1.766 16.967", "Ru 2.168 2.645 18.211", "Ti 2.168 5.298 18.213", "Ru 0.000 0.876 19.464", "Ti 0.000 3.532 19.465", "Ru 2.168 4.417 20.715", "Ti 2.168 1.761 20.715", "Ru 0.000 2.646 21.967", "Ti 0.000 5.301 21.967", "Ru 2.168 0.875 23.219", "Ti 2.168 3.530 23.219"]}, "run_times": ["r²SCAN relaxation of the perfect crystal, in the DFT code (2 atoms): 17 s on 8 vCPUs (AMD EPYC).", "a search of a boundary's structures on the learned potential PET-MAD (38 atoms): 38 s on 16 vCPUs (Intel Xeon).", "r²SCAN relaxation of a fault, with single points of it and of the perfect crystal, in the DFT code (38 atoms): 1,634 s on 16 vCPUs (AMD EPYC).", "PBEsol search for the perfect crystal's volume, in the DFT code (2 atoms): 9 s on 8 vCPUs (AMD EPYC 9755).", "PBEsol single points on r²SCAN's structures, in the DFT code (38 atoms): 789 s on 16 vCPUs (Intel Xeon Platinum 8375C).", "RPBE search for the perfect crystal's volume, in the DFT code (2 atoms): 14 s on 8 vCPUs (AMD EPYC 9755).", "RPBE single points on r²SCAN's structures, in the DFT code (38 atoms): 740 s on 16 vCPUs (AMD EPYC 9755).", "LDA search for the perfect crystal's volume, in the DFT code (2 atoms): 10 s on 8 vCPUs (AMD EPYC 9755).", "LDA single points on r²SCAN's structures, in the DFT code (38 atoms): 593 s on 16 vCPUs (AMD EPYC 9755)."]}